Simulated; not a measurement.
{"formula": "Zr2Ir2BiSb", "space_group": "Pm", "property": "orbital make-up of the electronic states", "method": {"name": "r²SCAN, with Löwdin's projections of the states", "program": "our DFT code", "known_error": "In our tests on 61 crystals, our DFT code and VASP agreed within 0.05 eV on a centre and 1 point on a share nine times in ten, but another choice of orbitals often changes a share by 10 to 60% of itself, and typically moves a centre by 0.1 eV, or by 0.3 for an early metal's d and 0.7 for a metal's p."}, "notes": ["Our DFT code projects the states on free atoms' orbitals, made orthogonal by Löwdin's method, and our own script averages over energy, so counts and shares are approximate.", "A shell's centre is the mean energy of the middle 80% of its filled states, over all its element's atoms, and its marks are the means around their 10% and 90% points. Its count includes its share of the bonds, so a formally empty shell has one too.", "Energies are from the valence-band top, and states are counted down to −12 eV, or −17 for Zr 4d, Bi 6s, Bi 6p, Sb 5s and Sb 5p. A shell may have gaps between its marks, so its centre is a mean and needn't be a level. Weight in a distant band can pull a mark far out, and the centre too.", "The shares of the highest filled and the lowest empty state are means over any states that are degenerate with them. Those within 0.3 eV can differ, since a flatter band nearby can outweigh that state.", "These states are calculated without spin–orbit coupling, which would split Bi 6p, Ir 5d and Sb 5p.", "The remaining notes are on the crystal's structure and ground state.", "With spin–orbit coupling a gap in r²SCAN is usually too narrow, so it needn't be nearer the real one than the gap without."], "caution": "Some of these results are doubtful; see the notes after them.", "values": {"filled_shells": {"Zr 4d": {"electrons_per_atom": 3.0, "centre_eV": -2.14, "lower_mark_eV": -5.5, "upper_mark_eV": -0.4}, "Ir 5d": {"electrons_per_atom": 8.1, "centre_eV": -2.7, "lower_mark_eV": -4.4, "upper_mark_eV": -1.2}, "Bi 6s": {"electrons_per_atom": 1.6, "centre_eV": -11.53, "lower_mark_eV": -11.9, "upper_mark_eV": -7.7}, "Bi 6p": {"electrons_per_atom": 3.5, "centre_eV": -3.35, "lower_mark_eV": -5.4, "upper_mark_eV": -0.7}, "Sb 5s": {"electrons_per_atom": 1.5, "centre_eV": -10.07, "lower_mark_eV": -10.5, "upper_mark_eV": -6.1}, "Sb 5p": {"electrons_per_atom": 3.5, "centre_eV": -3.55, "lower_mark_eV": -5.5, "upper_mark_eV": -0.8}}, "shares_within_0.3_eV_of_the_valence_band_top_percent": {"Zr 4d": 62, "Ir 5d": 16, "Bi 6p": 9, "Sb 5p": 7, "the rest": 7}, "shares_within_0.3_eV_of_the_conduction_band_bottom_percent": {"Bi 6s": 22, "Sb 5s": 15, "Zr 4d": 14, "Ir 5d": 7, "Bi 6p": 1, "Sb 5p": 1, "the rest": 41}, "shares_of_the_highest_filled_state_percent": {"Zr 4d": 84, "Bi 6p": 6, "Sb 5p": 2, "the rest": 7}, "shares_of_the_lowest_empty_state_percent": {"Bi 6s": 27, "Sb 5s": 20, "Zr 4d": 3, "the rest": 49}}, "structure": {"cell": {"a": 11.061, "b": 4.513, "c": 11.07, "beta": 109.48}, "sites": [["Zr", "1a", 0, 0, 0], ["Zr", "1a", 0.2472, 0, 0.7512], ["Zr", "1a", 0.497, 0, 0.5024], ["Zr", "1a", 0.7495, 0, 0.2562], ["Zr", "1b", 0.1233, 0.5, 0.3802], ["Zr", "1b", 0.3745, 0.5, 0.1274], ["Zr", "1b", 0.6215, 0.5, 0.8755], ["Zr", "1b", 0.8744, 0.5, 0.6274], ["Ir", "1a", 0.0022, 0, 0.7517], ["Ir", "1a", 0.2463, 0, 0.5057], ["Ir", "1a", 0.5036, 0, 0.2573], ["Ir", "1a", 0.7481, 0, 0.0019], ["Ir", "1b", 0.1249, 0.5, 0.1222], ["Ir", "1b", 0.3694, 0.5, 0.8732], ["Ir", "1b", 0.6179, 0.5, 0.623], ["Ir", "1b", 0.8745, 0.5, 0.3838], ["Bi", "1a", 0.2486, 0, 0.2531], ["Bi", "1a", 0.4981, 0, 0.0027], ["Bi", "1a", 0.7482, 0, 0.7512], ["Bi", "1b", 0.8744, 0.5, 0.1286], ["Sb", "1a", 0.9984, 0, 0.5034], ["Sb", "1b", 0.1238, 0.5, 0.8761], ["Sb", "1b", 0.3721, 0.5, 0.627], ["Sb", "1b", 0.6237, 0.5, 0.3787]], "relaxed_in": "r²SCAN", "starting_structure": "a calculated one from the Open Quantum Materials Database"}, "ground_state": {"method": "r²SCAN", "program": "our DFT code", "energy_above_hull_meV_per_atom": 1, "magnetic_order": "none"}, "notes_on_the_results": {"notes": ["The rest of the states lies in shells that aren't named, such as most elements' outer s, or in no orbital, as between the atoms. At the conduction-band bottom it is so large that the named shells are a poor description. Most metals' empty p shells aren't projected on, so their neighbours' counts and shares take in part of that weight.", "The remaining notes are on the crystal's structure and ground state.", "The ground state's band edges weren't searched for again with spin–orbit coupling, so its gap with that may be too wide.", "Spin–orbit coupling narrows the gap in r²SCAN little, if at all. In our tests on such compounds of Pb, Bi or Po, that gap was typically 20 to 30% narrower than HSE06's, which may itself be too wide."]}, "run_times": {"this_property": ["Our DFT code, r²SCAN single point with density of states (24 atoms, 54 k-points, 432-point k-mesh for the density of states): 4.2 min on 16 vCPUs (AMD EPYC)."]}}